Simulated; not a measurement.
{"formula": "Sr2Ni3CuGe4", "space_group": "P-4m2", "property": "orbital make-up of the electronic states", "method": {"name": "r²SCAN, with Löwdin's projections of the states", "program": "our DFT code", "known_error": "In our tests on 61 crystals, our DFT code and VASP agreed within 0.05 eV on a centre and 1 point on a share nine times in ten, but another choice of orbitals often changes a share by 10 to 60% of itself, and typically moves a centre by 0.1 eV, or by 0.3 for an early metal's d and 0.7 for a metal's p."}, "notes": ["Our DFT code projects the states on free atoms' orbitals, made orthogonal by Löwdin's method, and our own script averages over energy, so counts and shares are approximate.", "A shell's centre is the mean energy of the middle 80% of its filled states, over all its element's atoms, and its marks are the means around their 10% and 90% points. Its count includes its share of the bonds, so a formally empty shell has one too.", "Energies are from the Fermi level, and states are counted down to −12 eV, or −17 for Ge 4s and Ge 4p. A shell may have gaps between its marks, so its centre is a mean and needn't be a level. Weight in a distant band can pull a mark far out, and the centre too.", "Densities of states are of both spins, and are converged to about 5%, except beside narrow peaks and in dips. Those at the Fermi level are averaged over about 0.1 eV, so beside a steep edge they take in its tail.", "The rest of the states lies in shells that aren't named, such as most elements' outer s, or in no orbital, as between the atoms. Most metals' empty p shells aren't projected on, so their neighbours' counts and shares take in part of that weight.", "The empty d shell of Sr is projected on for the shares, and not for the counts.", "The d shell of Sr is wide enough to take in part of the neighbours' states, so its weight at the Fermi level can be too high."], "values": {"filled_shells": {"Ni 3d": {"electrons_per_atom": 8.9, "centre_eV": -1.88, "lower_mark_eV": -3.1, "upper_mark_eV": -0.8}, "Cu 3d": {"electrons_per_atom": 9.7, "centre_eV": -3.41, "lower_mark_eV": -4.2, "upper_mark_eV": -2.3}, "Ge 4s": {"electrons_per_atom": 1.6, "centre_eV": -8.7, "lower_mark_eV": -10.4, "upper_mark_eV": -3.9}, "Ge 4p": {"electrons_per_atom": 3.3, "centre_eV": -2.94, "lower_mark_eV": -5.6, "upper_mark_eV": -0.5}}, "states_at_the_fermi_level_per_eV_per_atom": 0.5, "mean_states_per_eV_per_atom_in_ranges_from_the_fermi_level": {"−1.5 to 0 eV": 0.77, "−0.3 to 0 eV": 0.55, "0 to 0.3 eV": 0.48, "0 to 1.5 eV": 0.39}, "shares_at_the_fermi_level_percent": {"Ge 4p": 37, "Ni 3d": 34, "Sr 4d": 17, "Cu 3d": 3, "Ge 4s": 3, "the rest": 6}, "states_at_the_fermi_level_per_eV_per_atom_of_its_element": {"Sr 4d": 0.42, "Ni 3d": 0.57, "Cu 3d": 0.16, "Ge 4s": 0.037, "Ge 4p": 0.46}}, "structure": {"cell": {"a": 4.22, "c": 9.817}, "sites": [["Sr", "2g", 0, 0.5, 0.2499], ["Ni", "1a", 0, 0, 0], ["Ni", "2g", 0, 0.5, 0.6208], ["Cu", "1b", 0.5, 0.5, 0], ["Ge", "1c", 0.5, 0.5, 0.5], ["Ge", "1d", 0, 0, 0.5], ["Ge", "2g", 0, 0.5, 0.8746]], "relaxed_in": "r²SCAN", "starting_structure": "a calculated one from the Alexandria database"}, "ground_state": {"method": "r²SCAN", "program": "our DFT code", "energy_above_hull_meV_per_atom": 45, "magnetic_order": "none"}, "notes_on_the_results": {"notes": ["Within 1.5 eV of the Fermi level the density of states, per eV and atom and averaged over about 0.1 eV, is highest (1.28) at the lower end of that range. Within 1.5 eV of the Fermi level it is lowest (0.26) at the upper end of that range."]}, "run_times": {"this_property": ["Our DFT code, r²SCAN single point with density of states, 2 runs (10 atoms, 324 k-points, 1,792-point k-mesh for the density of states): 38 to 40 s each on 16 vCPUs (AMD EPYC).", "Of these, the runs added for the analysis of the shells (methods run: r²SCAN) used 10 vCPU-minutes.", "Of these, the runs added for the analysis of the Fermi level (methods run: r²SCAN) used 11 vCPU-minutes.", "A calculation may also rest on runs that weren't added for it."]}}